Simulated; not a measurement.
{"formula": "La3NiGe2", "space_group": "Pnma", "property": "orbital make-up of the electronic states", "method": {"name": "r²SCAN, with Löwdin's projections of the states", "program": "our DFT code", "known_error": "In our tests on 61 crystals, our DFT code and VASP agreed within 0.05 eV on a centre and 1 point on a share nine times in ten, but another choice of orbitals often changes a share by 10 to 60% of itself, and typically moves a centre by 0.1 eV, or by 0.3 for an early metal's d and 0.7 for a metal's p."}, "notes": ["Our DFT code projects the states on free atoms' orbitals, made orthogonal by Löwdin's method, and our own script averages over energy, so counts and shares are approximate.", "A shell's centre is the mean energy of the middle 80% of its filled states, over all its element's atoms, and its marks are the means around their 10% and 90% points. Its count includes its share of the bonds, so a formally empty shell has one too.", "Energies are from the Fermi level, and states are counted down to −12 eV, or −17 for La 5d, Ge 4s and Ge 4p. A shell may have gaps between its marks, so its centre is a mean and needn't be a level. Weight in a distant band can pull a mark far out, and the centre too.", "Densities of states are of both spins, and are converged to about 5%, except beside narrow peaks and in dips. Those at the Fermi level are averaged over about 0.1 eV, so beside a steep edge they take in its tail.", "The rest of the states lies in shells that aren't named, such as most elements' outer s, or in no orbital, as between the atoms. Most metals' empty p shells aren't projected on, so their neighbours' counts and shares take in part of that weight.", "The d shell of La is wide enough to take in part of the neighbours' states, so its weight in the filled states and at the Fermi level can be too high.", "The f shell of La is empty in the free atom, so its count is mixed in from other states, and its weight in the filled states and at the Fermi level depends much on the projection."], "caution": "The crystal's structure or ground state is in some doubt; see the notes after the results.", "values": {"filled_shells": {"La 5d": {"electrons_per_atom": 2.1, "centre_eV": -1.92, "lower_mark_eV": -6.1, "upper_mark_eV": -0.4}, "La 4f": {"electrons_per_atom": 0.2, "centre_eV": -1.34, "lower_mark_eV": -3.7, "upper_mark_eV": -0.3}, "Ni 3d": {"electrons_per_atom": 8.8, "centre_eV": -1.85, "lower_mark_eV": -2.6, "upper_mark_eV": -0.9}, "Ge 4s": {"electrons_per_atom": 1.4, "centre_eV": -8.05, "lower_mark_eV": -8.5, "upper_mark_eV": -6.6}, "Ge 4p": {"electrons_per_atom": 3.1, "centre_eV": -1.85, "lower_mark_eV": -3.4, "upper_mark_eV": -0.6}}, "states_at_the_fermi_level_per_eV_per_atom": 0.37, "mean_states_per_eV_per_atom_in_ranges_from_the_fermi_level": {"−1.5 to 0 eV": 0.95, "−0.3 to 0 eV": 0.51, "0 to 0.3 eV": 0.6, "0 to 1.5 eV": 0.81}, "shares_at_the_fermi_level_percent": {"La 5d": 56, "Ge 4p": 17, "Ni 3d": 9, "La 4f": 6, "Ge 4s": 1, "the rest": 12}, "states_at_the_fermi_level_per_eV_per_atom_of_its_element": {"La 5d": 0.42, "La 4f": 0.041, "Ni 3d": 0.2, "Ge 4s": 0.008, "Ge 4p": 0.19}}, "structure": {"cell": {"a": 12.073, "b": 4.361, "c": 12.002}, "sites": [["La", "4c", 0.0627, 0.25, 0.1274], ["La", "4c", 0.2179, 0.25, 0.8041], ["La", "4c", 0.3848, 0.25, 0.0538], ["Ni", "4c", 0.1267, 0.25, 0.3657], ["Ge", "4c", 0.2995, 0.25, 0.4922], ["Ge", "4c", 0.4741, 0.25, 0.8107]], "relaxed_in": "r²SCAN", "starting_structure": "a calculated one from the Open Quantum Materials Database"}, "ground_state": {"method": "r²SCAN", "program": "our DFT code", "energy_above_hull_meV_per_atom": 2, "magnetic_order": "ferromagnetic", "kind_of_order_is_decided_in_this_method": false}, "notes_on_the_results": {"notes": ["Within 1.5 eV of the Fermi level the density of states, per eV and atom and averaged over about 0.1 eV, is highest (1.47) at −1.10 eV. It stays above half of that from −2.83 to −0.53 eV, which reaches beyond those 1.5 eV. Within 1.5 eV of the Fermi level it is lowest (0.37) at the Fermi level.", "The remaining notes are on the crystal's structure and ground state.", "The magnetic order is undecided, since a rougher run with opposed spins, which are slight within the atomic spheres, ended near or below parallel spins and wasn't followed up. DFT often gives a metal weak moments that the real one lacks, so this one's may not be real."]}, "run_times": {"this_property": ["Our DFT code, r²SCAN single point with density of states (24 atoms, 72 k-points, 540-point k-mesh for the density of states, spin-polarised): 6.4 min on 16 vCPUs (AMD EPYC)."]}}